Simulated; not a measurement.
{"formula": "Ba3BiZr2O9", "space_group": "P-3m1", "property": "magnetic ordering temperature, exchange couplings and magnons", "method": {"name": "r²SCAN linear response, with a classical Monte Carlo", "program": "The DFT code and UppASD 6.0.2", "known_error": "Our tests had too few crystals with such spins to give its error, but a weak ferromagnet's temperature can be over ten times too high."}, "notes": ["These values belong to the calculated collinear order, which may well not be the real one, and another order would have others.", "The spins are turned slightly, with all the electrons free to relax, and the energy is mapped on E = −Σ J e·e over pairs of unit vectors, so a positive J favours parallel spins.", "The response is on a k-mesh of 448 points, with 162 empty bands and a smearing of 0.1 eV.", "The Curie–Weiss temperature is much rougher than an ordering temperature, and can have the wrong sign where couplings compete.", "An element's sites are numbered as they come in the structure.", "The values leave out spin–orbit coupling.", "The remaining notes are on the crystal's structure and ground state.", "Without a U, r²SCAN can turn an insulating oxide or halide with moments into a metal.", "r²SCAN can give a metal moments that are too large, or that the real one lacks, and can choose the wrong order."], "caution": "Some of these results are doubtful; see the notes after them.", "structure": {"cell": {"a": 6.028, "c": 7.392}, "sites": [["Ba", "1a", 0, 0, 0], ["Ba", "2d", "1/3", "2/3", 0.3347], ["Bi", "1b", 0, 0, 0.5], ["Zr", "2d", "1/3", "2/3", 0.8399], ["O", "3e", 0.5, 0, 0], ["O", "6i", 0.1718, 0.8282, 0.6746]], "relaxed_in": "r²SCAN", "starting_structure": "a calculated one from the Alexandria database"}, "values": {"curie_temperature_K": null}, "ground_state": {"method": "r²SCAN", "program": "dft", "energy_above_hull_meV_per_atom": 50, "magnetic_order": "ferromagnetic", "kind_of_order_is_decided_in_this_method": false}, "notes_on_the_results": {"notes": ["None of the figures below is given as a value, since its spins lie on molecules or small clusters, whose atoms turn together, and the model takes each atom for a spin of its own.", "No d or f shell in it has a moment of over 0.25 μB, so the model takes the atoms with the largest moments for its spins. Such moments needn't act as rigid spins, so its temperatures may be far off.", "An oxide or a halide without a gap is often a false metal, whose couplings can be far from the real crystal's.", "In this calculation it is a metal. Its spins are Bi 0.50 and O2 0.08 μB, with what they induce around them.", "The chief couplings in meV, each with the first atom's number of such neighbours: Bi–O2 +25.3 (6 at 2.21 Å); O2–O2 −0.41 (2 at 2.92 Å), +3.0 (2 at 3.11 Å), +3.1 (2 at 3.14 Å), +4.9 (1 at 4.42 Å), +0.07 (1 at 8.37 Å).", "All of one atom's couplings add up to: Bi +148, O2 +41.8 meV. The model fades them out between 7 and 14 Å, and each sum is of the faded ones, though the chief couplings are given whole.", "Cooled in UppASD, the model ends in a spiral or canted state, 0.74 meV per spin below this order. That gain is 2.5% of the cooled state's energy. In that state the O2–O2 pairs at 2.92 Å that are parallel in this order have a mean cosine of −0.50, and the Bi–O2 pairs at 4.74 Å that are parallel in this order have a mean cosine of −0.50.", "In a classical Monte Carlo (UppASD) it is disordered even at a twenty-fifth of the 279 K of mean field, so no ordering temperature or magnons are given. Its couplings of over a twentieth of the strongest join the spins only into small groups. The Curie–Weiss temperature is +156 K.", "The remaining notes are on the crystal's structure and ground state.", "The magnetic order is undecided, since a rougher run with opposed spins, which are slight within the atomic spheres, ended near or below parallel spins and wasn't followed up.", "By the formula's charges, its Bi has a partly filled s shell, so in the real crystal those ions may split into two valences, and have no moments. In our tests the lowest forms of BaBiO₃, SrBiO₃ and BiO₂ had two Bi sites and no moments."]}, "run_times": {"this_property": ["r²SCAN single point (15 atoms, 100 k-points, spin-polarised, light settings): 14 s on 4 vCPUs (AMD EPYC).", "r²SCAN single point with exchange couplings (15 atoms, 448 k-points, spin-polarised): 27 min on 16 vCPUs (AMD EPYC).", "UppASD, classical Heisenberg Monte Carlo temperature scan with the model's ground state (7 spins and 1,210 couplings per cell, supercells of some thousands of spins): 68 s on 16 vCPUs (AMD EPYC).", "Together these used 7.6 vCPU-hours."]}}